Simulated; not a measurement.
{"series": "A molecule breaks one of a surface atom's bonds (the etchant: HCl; the proton's relay: none; the surface: Si(100)-(2×1), with one Cl on each dimer atom; the site: 1; the atom's end groups at first: Cl; the kind of bond: one to the solid; the earlier steps' gas: HCl)", "what_changes": "the number of earlier steps on that atom, and where an atom has unlike bonds the one that breaks", "about": "These values are gathered from the members' own records, and the series may have further members that aren't given here. A pair of members is compared in the methods that have both. The methods disagree on it if two put it in opposite orders, each by more than any stated margin, and it's otherwise too close to tell if one is within that margin. Signs are counted likewise. A percentage is null where the mean size is within the margin. Agreement between methods doesn't show that they're right.", "quantities": [{"quantity": "the barrier from the lowest earlier minimum on the surface to the saddle, in eV", "methods_and_checks": [{"for": ["0, (*Si)₂(*SiCl)SiCl, bond to *Si (a back bond)", "0, (*Si)₂(*SiCl)SiCl, bond to *SiCl (a dimer bond)", "1, (*Si)₂SiCl₂, bond to *Si (a back bond)"], "about": "Plane-wave PAW DFT on slabs in the DFT code, with no zero-point terms. A learned potential proposed the structures, r²SCAN+rVV10 converged them, and any other method is a single point on those. Where 17 saddles from the same search were set against experiments, mostly for small molecules on silicon and metals, r²SCAN+rVV10's energy from the gas was off by 0.38 eV on average (70% of their mean size), and too low in 16. Against seven measured activation energies of eliminations from silanes, halodisilanes and germanes in the gas, r²SCAN+rVV10 with zero-point terms was off by 0.18 eV on average (8%), and missed our mark on the changes between like reactions (0.28 eV off, or about 100% of their mean size). On those molecules ωB97M-V (7%) and CCSD(T) (5%) met our marks. The highest step of one atom's removal didn't predict the measured activation energies of eight whole etches of Si and SiO₂, and missed our mark. Three of those, all by halogens or their atoms, had a stage for which no path to a stable product was found, and the other five were off by 0.8 eV on average (about 80%). RPBE has no dispersion term, so can put a state that dispersion binds, as it does a large adsorbed molecule, far too high. The methods' agreement is therefore also counted without it. A value “on a cluster” is a hybrid's on the slab, corrected to the named method on a cluster that is cut from it, and so isn't independent of that hybrid's."}, {"for": ["2, (*Si)SiCl₃, bond to *Si (a back bond)"], "about": "Plane-wave PAW DFT on slabs in the DFT code, with no zero-point terms. A learned potential proposed the structures, r²SCAN+rVV10 converged them, and any other method is a single point on those. Where 17 saddles from the same search were set against experiments, mostly for small molecules on silicon and metals, r²SCAN+rVV10's energy from the gas was off by 0.38 eV on average (70% of their mean size), and too low in 16. Against seven measured activation energies of eliminations from silanes, halodisilanes and germanes in the gas, r²SCAN+rVV10 with zero-point terms was off by 0.18 eV on average (8%), and missed our mark on the changes between like reactions (0.28 eV off, or about 100% of their mean size). On those molecules ωB97M-V (7%) and CCSD(T) (5%) met our marks. The highest step of one atom's removal didn't predict the measured activation energies of eight whole etches of Si and SiO₂, and missed our mark. Three of those, all by halogens or their atoms, had a stage for which no path to a stable product was found, and the other five were off by 0.8 eV on average (about 80%). RPBE has no dispersion term, so can put a state that dispersion binds, as it does a large adsorbed molecule, far too high. The methods' agreement is therefore also counted without it."}], "members": [{"member": "0, (*Si)₂(*SiCl)SiCl, bond to *Si (a back bond)", "r²SCAN+rVV10": 1.65, "CCSD(T) on a cluster": 1.9, "HSE06-D3(BJ)": 1.71, "rev-vdW-DF2": 1.53, "RPBE": 2.2, "ωB97M-V": 1.81}, {"member": "0, (*Si)₂(*SiCl)SiCl, bond to *SiCl (a dimer bond)", "note": "Its own record lists a doubt.", "r²SCAN+rVV10": 1.67, "CCSD(T) on a cluster": 1.94, "HSE06-D3(BJ)": 1.83, "rev-vdW-DF2": 1.58, "RPBE": 2.27, "ωB97M-V": 1.89}, {"member": "1, (*Si)₂SiCl₂, bond to *Si (a back bond)", "note": "Its own record lists a doubt. Its layer is crowded, and the value includes that strain or its relief. ", "r²SCAN+rVV10": 1.71, "CCSD(T) on a cluster": 1.97, "HSE06-D3(BJ)": 1.87, "rev-vdW-DF2": 1.59, "RPBE": 2.23, "ωB97M-V": 1.9}, {"member": "2, (*Si)SiCl₃, bond to *Si (a back bond)", "note": "Past the highest saddle the etchant's halogen is on another atom, and the named bond is still whole, so that saddle is another bond's. Earlier steps left its group in a pit, and the value includes the relief of any strain there. Its layer is crowded, and the value includes that strain or its relief."}], "agreement": {"margin": 0.03, "all methods but CCSD(T) on a cluster and RPBE": {"on_each_member's_sign": {"agree": 3, "disagree": 0}, "on_each_pair's_order": {"agree": 1, "disagree": 0, "too_close_to_tell": 2}}, "all methods": {"on_each_member's_sign": {"agree": 3, "disagree": 0}, "on_each_pair's_order": {"agree": 0, "disagree": 1, "too_close_to_tell": 2}}, "HSE06-D3(BJ) against r²SCAN+rVV10": {"on_each_member's_sign": {"agree": 3, "disagree": 0}, "on_each_pair's_order": {"agree": 2, "disagree": 0, "too_close_to_tell": 1}, "mean_difference": 0.127, "mean_absolute_difference_as_percent_of_the_mean_size": 7.6, "mean_absolute_difference_in_changes_between_members_as_percent_of_their_mean_size": 166.7}, "rev-vdW-DF2 against r²SCAN+rVV10": {"on_each_member's_sign": {"agree": 3, "disagree": 0}, "on_each_pair's_order": {"agree": 1, "disagree": 0, "too_close_to_tell": 2}, "mean_difference": -0.11, "mean_absolute_difference_as_percent_of_the_mean_size": 6.6, "mean_absolute_difference_in_changes_between_members_as_percent_of_their_mean_size": 50.0}, "ωB97M-V against r²SCAN+rVV10": {"on_each_member's_sign": {"agree": 3, "disagree": 0}, "on_each_pair's_order": {"agree": 1, "disagree": 0, "too_close_to_tell": 2}, "mean_difference": 0.19, "mean_absolute_difference_as_percent_of_the_mean_size": 11.3, "mean_absolute_difference_in_changes_between_members_as_percent_of_their_mean_size": 100.0}, "CCSD(T) on a cluster against r²SCAN+rVV10": {"on_each_member's_sign": {"agree": 3, "disagree": 0}, "on_each_pair's_order": {"agree": 1, "disagree": 0, "too_close_to_tell": 2}, "mean_difference": 0.26, "mean_absolute_difference_as_percent_of_the_mean_size": 15.5, "mean_absolute_difference_in_changes_between_members_as_percent_of_their_mean_size": 33.3}, "RPBE against r²SCAN+rVV10": {"on_each_member's_sign": {"agree": 3, "disagree": 0}, "on_each_pair's_order": {"agree": 0, "disagree": 1, "too_close_to_tell": 2}, "mean_difference": 0.557, "mean_absolute_difference_as_percent_of_the_mean_size": 33.2, "mean_absolute_difference_in_changes_between_members_as_percent_of_their_mean_size": 133.3}}}, {"quantity": "the largest rise on the whole way from the reactants to the products, any desorption included, in eV", "methods_and_checks": [{"for": ["0, (*Si)₂(*SiCl)SiCl, bond to *Si (a back bond)", "0, (*Si)₂(*SiCl)SiCl, bond to *SiCl (a dimer bond)", "1, (*Si)₂SiCl₂, bond to *Si (a back bond)"], "about": "Plane-wave PAW DFT on slabs in the DFT code, with no zero-point terms. A learned potential proposed the structures, r²SCAN+rVV10 converged them, and any other method is a single point on those. Where 17 saddles from the same search were set against experiments, mostly for small molecules on silicon and metals, r²SCAN+rVV10's energy from the gas was off by 0.38 eV on average (70% of their mean size), and too low in 16. Against seven measured activation energies of eliminations from silanes, halodisilanes and germanes in the gas, r²SCAN+rVV10 with zero-point terms was off by 0.18 eV on average (8%), and missed our mark on the changes between like reactions (0.28 eV off, or about 100% of their mean size). On those molecules ωB97M-V (7%) and CCSD(T) (5%) met our marks. The highest step of one atom's removal didn't predict the measured activation energies of eight whole etches of Si and SiO₂, and missed our mark. Three of those, all by halogens or their atoms, had a stage for which no path to a stable product was found, and the other five were off by 0.8 eV on average (about 80%). RPBE has no dispersion term, so can put a state that dispersion binds, as it does a large adsorbed molecule, far too high. The methods' agreement is therefore also counted without it. A value “on a cluster” is a hybrid's on the slab, corrected to the named method on a cluster that is cut from it, and so isn't independent of that hybrid's."}, {"for": ["2, (*Si)SiCl₃, bond to *Si (a back bond)"], "about": "Plane-wave PAW DFT on slabs in the DFT code, with no zero-point terms. A learned potential proposed the structures, r²SCAN+rVV10 converged them, and any other method is a single point on those. Where 17 saddles from the same search were set against experiments, mostly for small molecules on silicon and metals, r²SCAN+rVV10's energy from the gas was off by 0.38 eV on average (70% of their mean size), and too low in 16. Against seven measured activation energies of eliminations from silanes, halodisilanes and germanes in the gas, r²SCAN+rVV10 with zero-point terms was off by 0.18 eV on average (8%), and missed our mark on the changes between like reactions (0.28 eV off, or about 100% of their mean size). On those molecules ωB97M-V (7%) and CCSD(T) (5%) met our marks. The highest step of one atom's removal didn't predict the measured activation energies of eight whole etches of Si and SiO₂, and missed our mark. Three of those, all by halogens or their atoms, had a stage for which no path to a stable product was found, and the other five were off by 0.8 eV on average (about 80%). RPBE has no dispersion term, so can put a state that dispersion binds, as it does a large adsorbed molecule, far too high. The methods' agreement is therefore also counted without it."}], "members": [{"member": "0, (*Si)₂(*SiCl)SiCl, bond to *Si (a back bond)", "r²SCAN+rVV10": 1.65, "CCSD(T) on a cluster": 1.9, "HSE06-D3(BJ)": 1.71, "rev-vdW-DF2": 1.53, "RPBE": 2.28, "ωB97M-V": 1.81}, {"member": "0, (*Si)₂(*SiCl)SiCl, bond to *SiCl (a dimer bond)", "note": "Its own record lists a doubt.", "r²SCAN+rVV10": 1.67, "CCSD(T) on a cluster": 1.94, "HSE06-D3(BJ)": 1.83, "rev-vdW-DF2": 1.58, "RPBE": 2.32, "ωB97M-V": 1.89}, {"member": "1, (*Si)₂SiCl₂, bond to *Si (a back bond)", "note": "Its own record lists a doubt. Its layer is crowded, and the value includes that strain or its relief. ", "r²SCAN+rVV10": 1.71, "CCSD(T) on a cluster": 1.97, "HSE06-D3(BJ)": 1.87, "rev-vdW-DF2": 1.59, "RPBE": 2.29, "ωB97M-V": 1.9}, {"member": "2, (*Si)SiCl₃, bond to *Si (a back bond)", "note": "Past the highest saddle the etchant's halogen is on another atom, and the named bond is still whole, so that saddle is another bond's. Earlier steps left its group in a pit, and the value includes the relief of any strain there. Its layer is crowded, and the value includes that strain or its relief."}], "agreement": {"margin": 0.03, "all methods but CCSD(T) on a cluster and RPBE": {"on_each_member's_sign": {"agree": 3, "disagree": 0}, "on_each_pair's_order": {"agree": 1, "disagree": 0, "too_close_to_tell": 2}}, "all methods": {"on_each_member's_sign": {"agree": 3, "disagree": 0}, "on_each_pair's_order": {"agree": 0, "disagree": 0, "too_close_to_tell": 3}}, "HSE06-D3(BJ) against r²SCAN+rVV10": {"on_each_member's_sign": {"agree": 3, "disagree": 0}, "on_each_pair's_order": {"agree": 2, "disagree": 0, "too_close_to_tell": 1}, "mean_difference": 0.127, "mean_absolute_difference_as_percent_of_the_mean_size": 7.6, "mean_absolute_difference_in_changes_between_members_as_percent_of_their_mean_size": 166.7}, "rev-vdW-DF2 against r²SCAN+rVV10": {"on_each_member's_sign": {"agree": 3, "disagree": 0}, "on_each_pair's_order": {"agree": 1, "disagree": 0, "too_close_to_tell": 2}, "mean_difference": -0.11, "mean_absolute_difference_as_percent_of_the_mean_size": 6.6, "mean_absolute_difference_in_changes_between_members_as_percent_of_their_mean_size": 50.0}, "ωB97M-V against r²SCAN+rVV10": {"on_each_member's_sign": {"agree": 3, "disagree": 0}, "on_each_pair's_order": {"agree": 1, "disagree": 0, "too_close_to_tell": 2}, "mean_difference": 0.19, "mean_absolute_difference_as_percent_of_the_mean_size": 11.3, "mean_absolute_difference_in_changes_between_members_as_percent_of_their_mean_size": 100.0}, "CCSD(T) on a cluster against r²SCAN+rVV10": {"on_each_member's_sign": {"agree": 3, "disagree": 0}, "on_each_pair's_order": {"agree": 1, "disagree": 0, "too_close_to_tell": 2}, "mean_difference": 0.26, "mean_absolute_difference_as_percent_of_the_mean_size": 15.5, "mean_absolute_difference_in_changes_between_members_as_percent_of_their_mean_size": 33.3}, "RPBE against r²SCAN+rVV10": {"on_each_member's_sign": {"agree": 3, "disagree": 0}, "on_each_pair's_order": {"agree": 0, "disagree": 0, "too_close_to_tell": 3}, "mean_difference": 0.62, "mean_absolute_difference_as_percent_of_the_mean_size": 37.0, "mean_absolute_difference_in_changes_between_members_as_percent_of_their_mean_size": 116.7}}}, {"quantity": "the saddle's energy from the gas, in eV", "methods_and_checks": [{"for": ["0, (*Si)₂(*SiCl)SiCl, bond to *Si (a back bond)", "0, (*Si)₂(*SiCl)SiCl, bond to *SiCl (a dimer bond)", "1, (*Si)₂SiCl₂, bond to *Si (a back bond)"], "about": "Plane-wave PAW DFT on slabs in the DFT code, with no zero-point terms. A learned potential proposed the structures, r²SCAN+rVV10 converged them, and any other method is a single point on those. Where 17 saddles from the same search were set against experiments, mostly for small molecules on silicon and metals, r²SCAN+rVV10's energy from the gas was off by 0.38 eV on average (70% of their mean size), and too low in 16. Against seven measured activation energies of eliminations from silanes, halodisilanes and germanes in the gas, r²SCAN+rVV10 with zero-point terms was off by 0.18 eV on average (8%), and missed our mark on the changes between like reactions (0.28 eV off, or about 100% of their mean size). On those molecules ωB97M-V (7%) and CCSD(T) (5%) met our marks. The highest step of one atom's removal didn't predict the measured activation energies of eight whole etches of Si and SiO₂, and missed our mark. Three of those, all by halogens or their atoms, had a stage for which no path to a stable product was found, and the other five were off by 0.8 eV on average (about 80%). RPBE has no dispersion term, so can put a state that dispersion binds, as it does a large adsorbed molecule, far too high. The methods' agreement is therefore also counted without it. A value “on a cluster” is a hybrid's on the slab, corrected to the named method on a cluster that is cut from it, and so isn't independent of that hybrid's."}, {"for": ["2, (*Si)SiCl₃, bond to *Si (a back bond)"], "about": "Plane-wave PAW DFT on slabs in the DFT code, with no zero-point terms. A learned potential proposed the structures, r²SCAN+rVV10 converged them, and any other method is a single point on those. Where 17 saddles from the same search were set against experiments, mostly for small molecules on silicon and metals, r²SCAN+rVV10's energy from the gas was off by 0.38 eV on average (70% of their mean size), and too low in 16. Against seven measured activation energies of eliminations from silanes, halodisilanes and germanes in the gas, r²SCAN+rVV10 with zero-point terms was off by 0.18 eV on average (8%), and missed our mark on the changes between like reactions (0.28 eV off, or about 100% of their mean size). On those molecules ωB97M-V (7%) and CCSD(T) (5%) met our marks. The highest step of one atom's removal didn't predict the measured activation energies of eight whole etches of Si and SiO₂, and missed our mark. Three of those, all by halogens or their atoms, had a stage for which no path to a stable product was found, and the other five were off by 0.8 eV on average (about 80%). RPBE has no dispersion term, so can put a state that dispersion binds, as it does a large adsorbed molecule, far too high. The methods' agreement is therefore also counted without it."}], "members": [{"member": "0, (*Si)₂(*SiCl)SiCl, bond to *Si (a back bond)", "r²SCAN+rVV10": 1.49, "CCSD(T) on a cluster": 1.74, "HSE06-D3(BJ)": 1.54, "rev-vdW-DF2": 1.39, "RPBE": 2.28, "ωB97M-V": 1.66}, {"member": "0, (*Si)₂(*SiCl)SiCl, bond to *SiCl (a dimer bond)", "note": "Its own record lists a doubt.", "r²SCAN+rVV10": 1.51, "CCSD(T) on a cluster": 1.79, "HSE06-D3(BJ)": 1.66, "rev-vdW-DF2": 1.44, "RPBE": 2.32, "ωB97M-V": 1.74}, {"member": "1, (*Si)₂SiCl₂, bond to *Si (a back bond)", "note": "Its own record lists a doubt. Its layer is crowded, and the value includes that strain or its relief. ", "r²SCAN+rVV10": 1.51, "CCSD(T) on a cluster": 1.79, "HSE06-D3(BJ)": 1.68, "rev-vdW-DF2": 1.42, "RPBE": 2.29, "ωB97M-V": 1.72}, {"member": "2, (*Si)SiCl₃, bond to *Si (a back bond)", "note": "Past the highest saddle the etchant's halogen is on another atom, and the named bond is still whole, so that saddle is another bond's. Earlier steps left its group in a pit, and the value includes the relief of any strain there. Its layer is crowded, and the value includes that strain or its relief."}], "agreement": {"margin": 0.03, "all methods but CCSD(T) on a cluster and RPBE": {"on_each_member's_sign": {"agree": 3, "disagree": 0}, "on_each_pair's_order": {"agree": 0, "disagree": 0, "too_close_to_tell": 3}}, "all methods": {"on_each_member's_sign": {"agree": 3, "disagree": 0}, "on_each_pair's_order": {"agree": 0, "disagree": 0, "too_close_to_tell": 3}}, "HSE06-D3(BJ) against r²SCAN+rVV10": {"on_each_member's_sign": {"agree": 3, "disagree": 0}, "on_each_pair's_order": {"agree": 0, "disagree": 0, "too_close_to_tell": 3}, "mean_difference": 0.123, "mean_absolute_difference_as_percent_of_the_mean_size": 8.2, "mean_absolute_difference_in_changes_between_members_as_percent_of_their_mean_size": null}, "rev-vdW-DF2 against r²SCAN+rVV10": {"on_each_member's_sign": {"agree": 3, "disagree": 0}, "on_each_pair's_order": {"agree": 0, "disagree": 0, "too_close_to_tell": 3}, "mean_difference": -0.0867, "mean_absolute_difference_as_percent_of_the_mean_size": 5.8, "mean_absolute_difference_in_changes_between_members_as_percent_of_their_mean_size": null}, "ωB97M-V against r²SCAN+rVV10": {"on_each_member's_sign": {"agree": 3, "disagree": 0}, "on_each_pair's_order": {"agree": 0, "disagree": 0, "too_close_to_tell": 3}, "mean_difference": 0.203, "mean_absolute_difference_as_percent_of_the_mean_size": 13.5, "mean_absolute_difference_in_changes_between_members_as_percent_of_their_mean_size": null}, "CCSD(T) on a cluster against r²SCAN+rVV10": {"on_each_member's_sign": {"agree": 3, "disagree": 0}, "on_each_pair's_order": {"agree": 0, "disagree": 0, "too_close_to_tell": 3}, "mean_difference": 0.27, "mean_absolute_difference_as_percent_of_the_mean_size": 18.0, "mean_absolute_difference_in_changes_between_members_as_percent_of_their_mean_size": null}, "RPBE against r²SCAN+rVV10": {"on_each_member's_sign": {"agree": 3, "disagree": 0}, "on_each_pair's_order": {"agree": 0, "disagree": 0, "too_close_to_tell": 3}, "mean_difference": 0.793, "mean_absolute_difference_as_percent_of_the_mean_size": 52.8, "mean_absolute_difference_in_changes_between_members_as_percent_of_their_mean_size": null}}}, {"quantity": "the adsorption energy, in eV", "methods_and_checks": [{"for": ["0, (*Si)₂(*SiCl)SiCl, bond to *Si (a back bond)", "0, (*Si)₂(*SiCl)SiCl, bond to *SiCl (a dimer bond)", "1, (*Si)₂SiCl₂, bond to *Si (a back bond)"], "about": "Plane-wave PAW DFT on slabs in the DFT code, with no zero-point terms. A learned potential proposed the structures, r²SCAN+rVV10 converged them, and any other method is a single point on those. Where 17 saddles from the same search were set against experiments, mostly for small molecules on silicon and metals, r²SCAN+rVV10's energy from the gas was off by 0.38 eV on average (70% of their mean size), and too low in 16. Against seven measured activation energies of eliminations from silanes, halodisilanes and germanes in the gas, r²SCAN+rVV10 with zero-point terms was off by 0.18 eV on average (8%), and missed our mark on the changes between like reactions (0.28 eV off, or about 100% of their mean size). On those molecules ωB97M-V (7%) and CCSD(T) (5%) met our marks. The highest step of one atom's removal didn't predict the measured activation energies of eight whole etches of Si and SiO₂, and missed our mark. Three of those, all by halogens or their atoms, had a stage for which no path to a stable product was found, and the other five were off by 0.8 eV on average (about 80%). RPBE has no dispersion term, so can put a state that dispersion binds, as it does a large adsorbed molecule, far too high. The methods' agreement is therefore also counted without it. A value “on a cluster” is a hybrid's on the slab, corrected to the named method on a cluster that is cut from it, and so isn't independent of that hybrid's."}, {"for": ["2, (*Si)SiCl₃, bond to *Si (a back bond)"], "about": "Plane-wave PAW DFT on slabs in the DFT code, with no zero-point terms. A learned potential proposed the structures, r²SCAN+rVV10 converged them, and any other method is a single point on those. Where 17 saddles from the same search were set against experiments, mostly for small molecules on silicon and metals, r²SCAN+rVV10's energy from the gas was off by 0.38 eV on average (70% of their mean size), and too low in 16. Against seven measured activation energies of eliminations from silanes, halodisilanes and germanes in the gas, r²SCAN+rVV10 with zero-point terms was off by 0.18 eV on average (8%), and missed our mark on the changes between like reactions (0.28 eV off, or about 100% of their mean size). On those molecules ωB97M-V (7%) and CCSD(T) (5%) met our marks. The highest step of one atom's removal didn't predict the measured activation energies of eight whole etches of Si and SiO₂, and missed our mark. Three of those, all by halogens or their atoms, had a stage for which no path to a stable product was found, and the other five were off by 0.8 eV on average (about 80%). RPBE has no dispersion term, so can put a state that dispersion binds, as it does a large adsorbed molecule, far too high. The methods' agreement is therefore also counted without it."}], "members": [{"member": "0, (*Si)₂(*SiCl)SiCl, bond to *Si (a back bond)", "r²SCAN+rVV10": -0.16, "CCSD(T) on a cluster": -0.15, "HSE06-D3(BJ)": -0.16, "rev-vdW-DF2": -0.14, "RPBE": 0.07, "ωB97M-V": -0.16}, {"member": "0, (*Si)₂(*SiCl)SiCl, bond to *SiCl (a dimer bond)", "note": "Its own record lists a doubt.", "r²SCAN+rVV10": -0.15, "CCSD(T) on a cluster": -0.15, "HSE06-D3(BJ)": -0.17, "rev-vdW-DF2": -0.14, "RPBE": 0.04, "ωB97M-V": -0.15}, {"member": "1, (*Si)₂SiCl₂, bond to *Si (a back bond)", "note": "Its own record lists a doubt. Its layer is crowded, and the value includes that strain or its relief. ", "r²SCAN+rVV10": -0.19, "CCSD(T) on a cluster": -0.18, "HSE06-D3(BJ)": -0.2, "rev-vdW-DF2": -0.17, "RPBE": 0.05, "ωB97M-V": -0.18}, {"member": "2, (*Si)SiCl₃, bond to *Si (a back bond)", "note": "Its own record lists a doubt. Earlier steps left its group in a pit, and the value includes the relief of any strain there. Its layer is crowded, and the value includes that strain or its relief.", "r²SCAN+rVV10": -0.17, "HSE06-D3(BJ)": -0.17, "rev-vdW-DF2": -0.15, "RPBE": 0.08, "ωB97M-V": -0.17}], "agreement": {"margin": 0.03, "all methods but CCSD(T) on a cluster and RPBE": {"on_each_member's_sign": {"agree": 4, "disagree": 0}, "on_each_pair's_order": {"agree": 0, "disagree": 0, "too_close_to_tell": 6}}, "all methods": {"on_each_member's_sign": {"agree": 0, "disagree": 4}, "on_each_pair's_order": {"agree": 0, "disagree": 0, "too_close_to_tell": 6}}, "HSE06-D3(BJ) against r²SCAN+rVV10": {"on_each_member's_sign": {"agree": 4, "disagree": 0}, "on_each_pair's_order": {"agree": 0, "disagree": 0, "too_close_to_tell": 6}, "mean_difference": -0.0075, "mean_absolute_difference_as_percent_of_the_mean_size": 4.5, "mean_absolute_difference_in_changes_between_members_as_percent_of_their_mean_size": null}, "rev-vdW-DF2 against r²SCAN+rVV10": {"on_each_member's_sign": {"agree": 4, "disagree": 0}, "on_each_pair's_order": {"agree": 0, "disagree": 0, "too_close_to_tell": 6}, "mean_difference": 0.0175, "mean_absolute_difference_as_percent_of_the_mean_size": 10.4, "mean_absolute_difference_in_changes_between_members_as_percent_of_their_mean_size": null}, "ωB97M-V against r²SCAN+rVV10": {"on_each_member's_sign": {"agree": 4, "disagree": 0}, "on_each_pair's_order": {"agree": 0, "disagree": 0, "too_close_to_tell": 6}, "mean_difference": 0.0025, "mean_absolute_difference_as_percent_of_the_mean_size": 1.5, "mean_absolute_difference_in_changes_between_members_as_percent_of_their_mean_size": null}, "RPBE against r²SCAN+rVV10": {"on_each_member's_sign": {"agree": 0, "disagree": 4}, "on_each_pair's_order": {"agree": 0, "disagree": 0, "too_close_to_tell": 6}, "mean_difference": 0.228, "mean_absolute_difference_as_percent_of_the_mean_size": 135.8, "mean_absolute_difference_in_changes_between_members_as_percent_of_their_mean_size": null}, "CCSD(T) on a cluster against r²SCAN+rVV10": {"on_each_member's_sign": {"agree": 3, "disagree": 0}, "on_each_pair's_order": {"agree": 0, "disagree": 0, "too_close_to_tell": 3}, "mean_difference": 0.00667, "mean_absolute_difference_as_percent_of_the_mean_size": 4.0, "mean_absolute_difference_in_changes_between_members_as_percent_of_their_mean_size": null}}}, {"quantity": "the reaction energy, in eV", "methods_and_checks": [{"for": ["0, (*Si)₂(*SiCl)SiCl, bond to *Si (a back bond)", "0, (*Si)₂(*SiCl)SiCl, bond to *SiCl (a dimer bond)", "1, (*Si)₂SiCl₂, bond to *Si (a back bond)"], "about": "Plane-wave PAW DFT on slabs in the DFT code, with no zero-point terms. A learned potential proposed the structures, r²SCAN+rVV10 converged them, and any other method is a single point on those. Where 17 saddles from the same search were set against experiments, mostly for small molecules on silicon and metals, r²SCAN+rVV10's energy from the gas was off by 0.38 eV on average (70% of their mean size), and too low in 16. Against seven measured activation energies of eliminations from silanes, halodisilanes and germanes in the gas, r²SCAN+rVV10 with zero-point terms was off by 0.18 eV on average (8%), and missed our mark on the changes between like reactions (0.28 eV off, or about 100% of their mean size). On those molecules ωB97M-V (7%) and CCSD(T) (5%) met our marks. The highest step of one atom's removal didn't predict the measured activation energies of eight whole etches of Si and SiO₂, and missed our mark. Three of those, all by halogens or their atoms, had a stage for which no path to a stable product was found, and the other five were off by 0.8 eV on average (about 80%). RPBE has no dispersion term, so can put a state that dispersion binds, as it does a large adsorbed molecule, far too high. The methods' agreement is therefore also counted without it. A value “on a cluster” is a hybrid's on the slab, corrected to the named method on a cluster that is cut from it, and so isn't independent of that hybrid's."}, {"for": ["2, (*Si)SiCl₃, bond to *Si (a back bond)"], "about": "Plane-wave PAW DFT on slabs in the DFT code, with no zero-point terms. A learned potential proposed the structures, r²SCAN+rVV10 converged them, and any other method is a single point on those. Where 17 saddles from the same search were set against experiments, mostly for small molecules on silicon and metals, r²SCAN+rVV10's energy from the gas was off by 0.38 eV on average (70% of their mean size), and too low in 16. Against seven measured activation energies of eliminations from silanes, halodisilanes and germanes in the gas, r²SCAN+rVV10 with zero-point terms was off by 0.18 eV on average (8%), and missed our mark on the changes between like reactions (0.28 eV off, or about 100% of their mean size). On those molecules ωB97M-V (7%) and CCSD(T) (5%) met our marks. The highest step of one atom's removal didn't predict the measured activation energies of eight whole etches of Si and SiO₂, and missed our mark. Three of those, all by halogens or their atoms, had a stage for which no path to a stable product was found, and the other five were off by 0.8 eV on average (about 80%). RPBE has no dispersion term, so can put a state that dispersion binds, as it does a large adsorbed molecule, far too high. The methods' agreement is therefore also counted without it."}], "members": [{"member": "0, (*Si)₂(*SiCl)SiCl, bond to *Si (a back bond)", "r²SCAN+rVV10": 0.13, "CCSD(T) on a cluster": 0.15, "HSE06-D3(BJ)": 0.21, "rev-vdW-DF2": 0.17, "RPBE": 0.96, "ωB97M-V": 0.03}, {"member": "0, (*Si)₂(*SiCl)SiCl, bond to *SiCl (a dimer bond)", "note": "Its own record lists a doubt. It's to the lowest product found. The path's own is -0.10 eV in r²SCAN+rVV10. ", "r²SCAN+rVV10": -0.37, "CCSD(T) on a cluster": -0.43, "HSE06-D3(BJ)": -0.35, "rev-vdW-DF2": -0.28, "RPBE": 0.66, "ωB97M-V": -0.53}, {"member": "1, (*Si)₂SiCl₂, bond to *Si (a back bond)", "note": "Its own record lists a doubt. Its layer is crowded, and the value includes that strain or its relief. This value counts from a form of the surface 0.27 eV below the prepared one in r²SCAN+rVV10. In that form Si52's Cl and H have traded places, and the value includes their changing back. ", "r²SCAN+rVV10": -0.36, "CCSD(T) on a cluster": -0.37, "HSE06-D3(BJ)": -0.22, "rev-vdW-DF2": -0.26, "RPBE": 0.38, "ωB97M-V": -0.47}, {"member": "2, (*Si)SiCl₃, bond to *Si (a back bond)", "note": "Its own record lists a doubt. Earlier steps left its group in a pit, and the value includes the relief of any strain there. Its layer is crowded, and the value includes that strain or its relief.", "r²SCAN+rVV10": -1.56, "HSE06-D3(BJ)": -1.26, "rev-vdW-DF2": -1.44, "RPBE": -2.84, "ωB97M-V": -1.4}], "agreement": {"margin": 0.03, "all methods but CCSD(T) on a cluster and RPBE": {"on_each_member's_sign": {"agree": 3, "disagree": 0, "too_close_to_tell": 1}, "on_each_pair's_order": {"agree": 5, "disagree": 0, "too_close_to_tell": 1}}, "all methods": {"on_each_member's_sign": {"agree": 1, "disagree": 2, "too_close_to_tell": 1}, "on_each_pair's_order": {"agree": 5, "disagree": 1}}, "HSE06-D3(BJ) against r²SCAN+rVV10": {"on_each_member's_sign": {"agree": 4, "disagree": 0}, "on_each_pair's_order": {"agree": 5, "disagree": 0, "too_close_to_tell": 1}, "mean_difference": 0.135, "mean_absolute_difference_as_percent_of_the_mean_size": 22.3, "mean_absolute_difference_in_changes_between_members_as_percent_of_their_mean_size": 17.7}, "rev-vdW-DF2 against r²SCAN+rVV10": {"on_each_member's_sign": {"agree": 4, "disagree": 0}, "on_each_pair's_order": {"agree": 5, "disagree": 0, "too_close_to_tell": 1}, "mean_difference": 0.0875, "mean_absolute_difference_as_percent_of_the_mean_size": 14.5, "mean_absolute_difference_in_changes_between_members_as_percent_of_their_mean_size": 4.9}, "ωB97M-V against r²SCAN+rVV10": {"on_each_member's_sign": {"agree": 3, "disagree": 0, "too_close_to_tell": 1}, "on_each_pair's_order": {"agree": 5, "disagree": 0, "too_close_to_tell": 1}, "mean_difference": -0.0525, "mean_absolute_difference_as_percent_of_the_mean_size": 21.9, "mean_absolute_difference_in_changes_between_members_as_percent_of_their_mean_size": 19.1}, "RPBE against r²SCAN+rVV10": {"on_each_member's_sign": {"agree": 2, "disagree": 2}, "on_each_pair's_order": {"agree": 5, "disagree": 0, "too_close_to_tell": 1}, "mean_difference": 0.33, "mean_absolute_difference_as_percent_of_the_mean_size": 160.3, "mean_absolute_difference_in_changes_between_members_as_percent_of_their_mean_size": 138.2}, "CCSD(T) on a cluster against r²SCAN+rVV10": {"on_each_member's_sign": {"agree": 3, "disagree": 0}, "on_each_pair's_order": {"agree": 2, "disagree": 0, "too_close_to_tell": 1}, "mean_difference": -0.0167, "mean_absolute_difference_as_percent_of_the_mean_size": 10.5, "mean_absolute_difference_in_changes_between_members_as_percent_of_their_mean_size": 16.0}}}]}